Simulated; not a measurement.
{"formula": "CaEuBr4", "space_group": "P2/m", "property": "magnetic ordering temperature, exchange couplings and magnons", "method": {"name": "r²SCAN+U (U = 5.4 eV on Eu) linear response, with a classical Monte Carlo", "program": "The DFT code and UppASD 6.0.2", "known_error": "It gave 0.5 to 2.9 times the measured one, and came within a quarter for none."}, "notes": ["These values belong to the calculated collinear order, which may well not be the real one, and another order would have others.", "The spins are turned slightly, with all the electrons free to relax, and the energy is mapped on E = −Σ J e·e over pairs of unit vectors, so a positive J favours parallel spins.", "The model leaves out anisotropy, which can hold a collinear order against a small gain.", "The Curie–Weiss temperature is much rougher than an ordering temperature, and can have the wrong sign where couplings compete.", "A coupling's neighbours are the number of such pairs that an atom of its first site has, on average.", "With the same couplings, quantum spins S would have mean-field and Curie–Weiss temperatures (S + 1)/S times as large as these classical ones.", "The model leaves out the spins' dipolar energy, which matters where they order at a few kelvin.", "With a U the couplings and magnons may still be too strong. Classical spins order too low, which can hide that in the temperature.", "The remaining notes are on the crystal's structure and ground state.", "r²SCAN can make the volume of a compound of divalent Eu 5% too small.", "r²SCAN puts europium's filled 4f states too high, so the real gap may be much wider than r²SCAN's.", "r²SCAN+rVV10 can choose the wrong magnetic order, or give one to a crystal that really has none."], "caution": "Some of these results are doubtful; see the notes after them.", "values": {"curie_temperature_K": null, "mean_field_temperature_K": null, "curie_weiss_temperature_K": 2.9, "model_keeps_the_order": false, "magnon_bandwidth_meV": null, "mean_spins_with_what_they_induce_μB": {"Eu": 7.0}, "chief_couplings": [{"pair": "Eu–Eu", "distance_Å": 4.32, "neighbours": 2, "J_meV": 0.38}]}, "structure": {"cell": {"a": 6.229, "b": 4.323, "c": 7.524, "beta": 90.24}, "sites": [["Ca", "1a", 0, 0, 0], ["Eu", "1f", 0, 0.5, 0.5], ["Br", "2m", 0.2568, 0, 0.3227], ["Br", "2n", 0.249, 0.5, 0.8439]], "relaxed_in": "r²SCAN+rVV10", "starting_structure": "a calculated one from the Open Quantum Materials Database"}, "ground_state": {"method": "r²SCAN+rVV10", "program": "dft", "energy_above_hull_meV_per_atom": 37, "magnetic_order": "ferromagnetic", "kind_of_order_is_decided_in_this_method": false}, "notes_on_the_results": {"notes": ["Europium's couplings are weak, so they can be sensitive to the PAW data, to the U, and to the orbitals on which that acts, which here are orthogonalised pseudo-atomic ones.", "In this calculation it is an insulator.", "All of one atom's couplings add up to: Eu +0.75 meV. The model fades them out between 7 and 14 Å, and each sum is of the faded ones, though the chief couplings are given whole.", "Cooled in UppASD, the model ends in another collinear order, 0.01 meV per spin below this order. That gain is 3.2% of the cooled state's energy. In that state the Eu–Eu pairs at 8.68 Å that are parallel in this order have a mean cosine of −1.00, and the Eu–Eu pairs at 9.75 Å that are parallel in this order have a mean cosine of −1.00.", "In a classical Monte Carlo (UppASD) the cooled state orders at 0.51 K, against 3.0 K in mean field. Since that state isn't the collinear order that was calculated, neither of its temperatures is given as a value. Its couplings of over a twentieth of the strongest join the spins only into chains. The Monte Carlo's figure then rests on what little holds the order together, and on the shape of the sample that was simulated, so it isn't given as a value. Whether and where the real crystal orders would also depend on quantum fluctuations and on the anisotropy, which is left out.", "The response is on a k-mesh of 96 points, with a smearing of 0.05 eV.", "The remaining notes are on the crystal's structure and ground state.", "The magnetic order is undecided, since the lowest states are too close to rank with confidence.", "The gap depends on the order: in r²SCAN+rVV10 and on the same k-points, another state, with opposed spins and no net moment, has a gap that is 0.09 eV wider."]}, "run_times": {"this_property": ["r²SCAN+U single point (6 atoms, 80 k-points, spin-polarised, light settings): 15 s on 4 vCPUs (Intel Xeon).", "r²SCAN+U single point with exchange couplings (6 atoms, 96 k-points, spin-polarised): 3.1 min on 4 vCPUs (Intel Xeon).", "UppASD, classical Heisenberg Monte Carlo temperature scan with the model's ground state (1 spin and 26 couplings per cell, supercells of some thousands of spins): 1.7 min on 2 vCPUs (AMD EPYC).", "Together these used 17 vCPU-minutes."]}}